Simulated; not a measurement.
{"formula": "SnSe2", "space_group": "Fd-3m", "property": "band gap under pressure", "method": {"name": "r²SCAN+rVV10, from cells of slightly less and more volume with the shape and atoms relaxed, at 0 K", "program": "dft", "known_error": "In our tests of r²SCAN on nine mostly stiff crystals without moments, the gap's dE/d ln V was on average 1.0 eV from the measured one and its dE/dP 7 meV per GPa, though a soft crystal's error per GPa can be many times that."}, "notes": ["The slopes leave out spin–orbit coupling, which can change them."], "caution": "The crystal's structure or ground state is in some doubt; see the notes after the results.", "values": {"gap_slope_with_pressure_meV_per_GPa": -70.4, "gap_slope_with_log_volume_eV": 2.83, "least_direct_gap_slope_with_log_volume_eV": 1.69, "hydrostatic_bulk_modulus_GPa": 40.2}, "structure": {"origin_choice": 2, "cell": {"a": 10.843}, "sites": [["Sn", "16c", 0, 0, 0], ["Se", "32e", 0.2501, 0.2501, 0.2501]], "relaxed_in": "r²SCAN+rVV10", "starting_structure": "a guess, made by putting other elements into another crystal's structure, and relaxing or resizing it with learned potentials"}, "ground_state": {"method": "r²SCAN+rVV10", "program": "dft", "energy_above_hull_meV_per_atom": 6, "band_gap_eV": 0.54, "band_gap_with_spin_orbit_eV": 0.54, "magnetic_order": "none"}, "notes_on_the_results": {"notes": ["With 2% less and more volume (steps of 0.02 in ln V), and the shape and atoms relaxed, the pressure changes by +0.84 and −0.77 GPa, which is a bulk modulus of 40.2 GPa.", "The r²SCAN+rVV10 gap changes by −58 meV when squeezed and by +55 meV when stretched, so dE/d ln V is 2.83 eV and dE/dP is −70.4 meV per GPa.", "The least direct gap changes by −35 meV when squeezed and by +32 meV when stretched, so its dE/d ln V is 1.69 eV and its dE/dP is −42.0 meV per GPa.", "The remaining notes are on the crystal's structure and ground state.", "The crystal lies 6 meV per atom above another structure of this formula, a measured one (COD 1548807) in space group P-3m1.", "At its size, the gap in r²SCAN+rVV10 is typically 20 to 40% too narrow, by our tests, and can be under half the real one."]}, "run_times": {"this_property": ["r²SCAN+rVV10 relaxation in a fixed cell, 3 runs (12 atoms, 5×5×5 k-mesh): from 7 s (2 steps) to 12 s (3 steps) on 16 vCPUs (AMD EPYC), summing to 26 s.", "r²SCAN+rVV10 single point with band energies, 3 runs (12 atoms, 4×4×4 k-mesh, bands at 10 k-points): 10 to 11 s each on 4 vCPUs (AMD EPYC), summing to 32 s.", "Together these used 9.1 vCPU-minutes."]}}